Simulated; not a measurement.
{"reaction": "MoCl3(NH2)2 → MoCl2(NH2)2 + Cl", "what": "Loss of Cl from diamidotrichloromolybdenum as a radical, in the gas", "ligands": {"NH2": "amido"}, "about": "Each species is calculated as one uncharged molecule in vacuum, in its lowest form found, whatever its form in a real solid, liquid or vapour. Molecules are chosen to fill series, and some have never been made.", "series": ["Loss of Cl from MoCl3Z2 as a radical, in the gas", "Loss of Cl from MoClₙ(NH2)₅₋ₙ as a radical, in the gas"], "method": {"program": "The DFT code, in Gaussian basis sets, with all electrons and scalar relativity (X2C).", "structures": "Shapes, conformers and spins were searched with the learned potential OrbMol-v2. The lowest few of each spin were then relaxed in PBE0-D3(BJ), which also gave the harmonic vibrations. That used x2c-TZVPPall on C and H, and the energies' basis on other atoms.", "energies": "Single points on those structures, each with a search for lower electronic states, in x2c-TZVPPall (quadruple zeta from K on) with added diffuse functions, and with no counterpoise correction. Open shells are unrestricted, and so is a singlet where that lowers it. Each species has the spin that is lowest in ωB97M-V, which is the main method. ωB97M(2) is a double hybrid. Its second-order term can fail badly for a partly filled d shell, above all in the first row.", "CCSD(T)": "On restricted Hartree–Fock orbitals, in x2c-TZVPPall, plus MP2's change on going to x2c-QZVPPall with added diffuse functions. Hf to Hg instead have cc-pwCVTZ-PP and cc-pwCVQZ-PP, with core potentials. The valence is correlated, with any shells just under it, and the rest is frozen. It isn't extrapolated to a complete basis.", "thermal_terms": "An ideal gas at 1 bar, of rigid rotors with PBE0-D3(BJ)'s unscaled harmonic vibrations. The entropy of modes under about 100 cm⁻¹ is damped by Grimme's formula. Only one conformer counts, so entropies and free energies of floppy molecules are rough. All the methods share these terms, and the spin–orbit shift.", "charges_and_bond_orders": "Intrinsic charges and spin populations come from the DFT code's own form of intrinsic atomic orbitals, and bond orders are Wiberg–Mayer indices in similar orbitals.", "spin_orbit_coupling": "Its shift is that of self-consistent two-component PBE0, in a triple-zeta basis with spin–orbit core potentials on heavy atoms. A light degenerate radical has its first-order lowering instead, and a free F, Cl or Br atom has its hydride's shift plus that lowering (an atom's from the DFT code's built-in PBE atom)."}, "check_against_measurements": "On 30 measured transition metals' bond enthalpies (nearly all to F, Cl or methyl, and none of them to Zr or Hf), ωB97M-V is off by a mean of 18 kJ/mol (4.8%), and passes the marks that were set beforehand. Its changes between like molecules are 23% off, and 47 of the 49 clear ones have the right sign. The other methods' mean errors are PBE0-D3(BJ) 3.7%, r²SCAN-D4 6.2%, ωB97M(2) 5.3%, CCSD(T) 3.8% on 25. CCSD(T)'s leaves out 1 case with a free Cu atom or opposed spins, withheld by a rule made after this check showed that such values can be far off.", "check_of_the_search": "Of 139 random reactions that were searched again, with 2.5 times the effort and other random starts, 0 of 263 species and 2 of 32 saddles came out over 4 kJ/mol lower. The largest fall in a barrier was 41 kJ/mol (13%). The reaction enthalpies moved by a mean of 0.1 kJ/mol (0.04%). That leaves out 1 whose repeat hadn't ended.", "products_less_reactants": {"enthalpy_at_298_K_kJ_per_mol": {"ωB97M-V": 271.1, "PBE0-D3(BJ)": 283.2, "r²SCAN-D4": 305.9, "ωB97M(2)": 290.6, "CCSD(T)": 281.5}, "agreement": "The 5 values agree on its sign. They span 35 kJ/mol, or 13% of ωB97M-V's.", "its_parts_kJ_per_mol": {"ωB97M-V electronic energy": 280.3, "spin–orbit shift": -3.6, "PBE0-D3(BJ) zero-point energy": -9.8, "heating to 298 K": 4.2}, "PBE0-D3(BJ)_entropy_at_298_K_J_per_mol_K": 157, "ωB97M-V_Gibbs_energy_at_1_bar_kJ_per_mol": {"298 K": 224, "500 K": 193, "700 K": 161}, "D3(BJ)_dispersion's_part_of_PBE0's_value_kJ_per_mol": 10.6}, "the_broken_bond_in_PBE0-D3(BJ)": {"ligand": "Cl", "distances_Å": {"Mo–Cl": 2.305}, "bond_order": 0.83, "relaxed_force_constant_N_per_m": 193, "ligand's_intrinsic_charge_e": -0.36, "ligand's_Bader_charge_e": -0.52, "electronic_energy_to_part_the_unrelaxed_fragments_kJ_per_mol": 323, "their_relaxation_afterwards_kJ_per_mol": {"the rest": -30, "the ligand": 0}}, "ceilings_on_the_rate": {"method": "A rough ceiling, as no path was searched: the equilibrium constant, times the rate at which the two products would rejoin if every collision of hard spheres 5 Å across did so, and at most kT/h. A barrier to rejoining, a change of spin or the need to line up makes the real rate lower, perhaps by powers of ten. It's the forward rate alone, in the high-pressure limit, so a small molecule at a reactor's pressure can be far slower, and a surface far faster. The rates aren't checked against measurements, and an error of 10 kJ/mol changes one 8-fold at 300 °C. The methods share their entropies, whose error can be tenfold too, and isn't in the spread.", "200 °C": {"log10_of_the_rate_per_s": {"ωB97M-V": -11.9, "PBE0-D3(BJ)": -13.2, "r²SCAN-D4": -15.7, "ωB97M(2)": -14.0, "CCSD(T)": -13.0}, "spread_across_methods_in_powers_of_ten": 3.8, "in_ωB97M-V": {"set_by": "the products' parting", "ΔH_kJ_per_mol": 272, "log10_of_the_prefactor_of_exp(−ΔH/RT)_per_s": 18.1}}, "300 °C": {"log10_of_the_rate_per_s": {"ωB97M-V": -6.7, "PBE0-D3(BJ)": -7.8, "r²SCAN-D4": -9.9, "ωB97M(2)": -8.5, "CCSD(T)": -7.6}, "spread_across_methods_in_powers_of_ten": 3.2, "in_ωB97M-V": {"set_by": "the products' parting", "ΔH_kJ_per_mol": 272, "log10_of_the_prefactor_of_exp(−ΔH/RT)_per_s": 18.1}}, "400 °C": {"log10_of_the_rate_per_s": {"ωB97M-V": -3.0, "PBE0-D3(BJ)": -4.0, "r²SCAN-D4": -5.7, "ωB97M(2)": -4.6, "CCSD(T)": -3.9}, "spread_across_methods_in_powers_of_ten": 2.7, "in_ωB97M-V": {"set_by": "the products' parting", "ΔH_kJ_per_mol": 272, "log10_of_the_prefactor_of_exp(−ΔH/RT)_per_s": 18.1}}}, "species": [{"species": "MoCl3(NH2)2", "name": "diamidotrichloromolybdenum", "formula": "H4Cl3MoN2", "spin": "doublet", "⟨S²⟩_in_ωB97M-V": 0.756, "starts_relaxed": {"by the learned potential": 32, "by DFT, until clearly higher": 3}, "in_PBE0-D3(BJ)": {"bonds_to_the_centre": [{"ligand": "Cl", "count": 2, "distances_Å": {"Mo–Cl": 2.305}, "bond_order": 0.83, "relaxed_force_constant_N_per_m": 193, "ligand's_intrinsic_charge_e": -0.36}, {"ligand": "Cl", "count": 1, "distances_Å": {"Mo–Cl": 2.241}, "bond_order": 0.94, "relaxed_force_constant_N_per_m": 256, "ligand's_intrinsic_charge_e": -0.29}, {"ligand": "NH2", "count": 2, "distances_Å": {"Mo–N": 1.911}, "bond_order": 1.08, "relaxed_force_constant_N_per_m": 377, "ligand's_intrinsic_charge_e": -0.18}], "angles_degrees": {"Cl–Mo–Cl": [99, 161], "Cl–Mo–N": [85, 86, 119], "N–Mo–N": [122]}, "centre's_charge_e": {"intrinsic": 1.38, "Bader": 2.22}, "centre's_intrinsic_spin_population": 0.97, "dipole_moment_D": 1.97, "highest_filled_level_eV": -7.28, "orbital_gap_eV": 2.99, "zero_point_energy_kJ_per_mol": 149.4, "entropy_at_298_K_J_per_mol_K": 400, "strongest_harmonic_infrared_bands_[cm⁻¹,km/mol]": [[372, 166], [489, 170], [582, 150], [1526, 114], [3558, 103]], "atoms_Å": "Mo 0.000 0.000 0.000; Cl 1.135 1.099 -1.678; Cl 1.563 -1.500 0.574; Cl -1.658 -0.599 1.485; N -1.262 -0.457 -1.360; H -1.151 -0.164 -2.319; H -2.188 -0.795 -1.144; N -0.022 1.692 0.888; H 0.392 2.518 0.483; H -0.645 1.887 1.658"}}, {"species": "MoCl2(NH2)2", "name": "diamidodichloromolybdenum", "formula": "H4Cl2MoN2", "spin": "triplet", "⟨S²⟩_in_ωB97M-V": 2.01, "spins_tried": ["singlet", "triplet"], "electronic_energies_of_other_low_spins_over_this_one_kJ_per_mol": {"broken-symmetry singlet (a mixture of spins, with ⟨S²⟩ = 0.15 in ωB97M-V)": {"ωB97M-V": 13.3, "PBE0-D3(BJ)": 20.8, "r²SCAN-D4": 26.0, "ωB97M(2)": 0.5}}, "starts_relaxed": {"by the learned potential": 66, "by DFT, until clearly higher": 5}, "in_PBE0-D3(BJ)": {"bonds_to_the_centre": [{"ligand": "Cl", "count": 2, "distances_Å": {"Mo–Cl": 2.283}, "bond_order": 0.92, "relaxed_force_constant_N_per_m": 222, "ligand's_intrinsic_charge_e": -0.38}, {"ligand": "NH2", "count": 2, "distances_Å": {"Mo–N": 1.91}, "bond_order": 1.09, "relaxed_force_constant_N_per_m": 383, "ligand's_intrinsic_charge_e": -0.24}], "angles_degrees": {"Cl–Mo–Cl": [115], "Cl–Mo–N": [94, 117], "N–Mo–N": [116]}, "centre's_charge_e": {"intrinsic": 1.28, "Bader": 1.96}, "centre's_intrinsic_spin_population": 1.85, "dipole_moment_D": 4.09, "highest_filled_level_eV": -6.34, "orbital_gap_eV": 3.91, "zero_point_energy_kJ_per_mol": 139.7, "entropy_at_298_K_J_per_mol_K": 392, "strongest_harmonic_infrared_bands_[cm⁻¹,km/mol]": [[431, 165], [508, 186], [700, 123], [1542, 69], [3542, 99]], "atoms_Å": "Mo 0.000 0.000 0.000; Cl -1.486 1.313 -1.130; Cl -0.393 -0.200 2.236; N -0.341 -1.544 -1.072; H 0.246 -2.366 -1.110; H -1.030 -1.545 -1.812; N 1.517 1.041 -0.514; H 1.433 1.880 -1.071; H 2.480 0.741 -0.438"}}, {"species": "Cl", "name": "chlorine atom", "formula": "Cl", "smiles": "[Cl]", "spin": "doublet", "⟨S²⟩_in_ωB97M-V": 0.752}], "run_times": ["search over shapes, conformers and spins, with the learned potential OrbMol-v2, 2 runs (9 to 10 atoms): 84 to 134 s each on 4 vCPUs (AMD EPYC).", "PBE0-D3(BJ) relaxations and vibrations, in the DFT code, 3 runs (1 to 10 atoms): 5 to 1,555 s each on 4 vCPUs (AMD EPYC, Intel Xeon).", "single points in four functionals, with PBE0's charges and bond orders, in the DFT code, 4 runs (1 to 10 atoms): 7 to 184 s each on 4 vCPUs (AMD EPYC, Intel Xeon).", "PBE0 single points without and with spin–orbit coupling, in the DFT code, 3 runs (2 to 10 atoms): 3 to 82 s each on 4 vCPUs (AMD EPYC).", "CCSD(T) in a triple-zeta basis, and MP2 in a quadruple-zeta one, in the DFT code, 2 runs (9 to 10 atoms): 322 to 817 s each on 16 vCPUs (AMD EPYC).", "CCSD(T) in a triple-zeta basis, and MP2 in a quadruple-zeta one, in the DFT code (1 atoms): 4 s on 4 vCPUs (AMD EPYC).", "PBE0-D3(BJ) single points of the two unrelaxed fragments, in the DFT code (9 atoms): 10 s on 4 vCPUs (AMD EPYC)."]}